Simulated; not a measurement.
{"formula": "C6H6N4O4", "space_group": "P-1", "property": "effective masses", "method": {"name": "r²SCAN+rVV10 without spin–orbit coupling or phonons, as the bare bands' conductivity masses, averaged over each edge's carriers at 300 K", "program": "The DFT code and BoltzTraP2 26.3.1"}, "notes": ["A carrier's mass is the harmonic mean over directions.", "The distance to the next band is the least at one k-point, among the states within 0.1 eV of the edge.", "Coordinates of k are in the reciprocal axes of the conventional cell."], "caution": "The crystal's structure or ground state is in some doubt; see the notes after the results.", "values": {"electron_mass_mₑ": 5.5, "electron_masses_by_direction_mₑ": {"at 10° from the normal to the ab plane": 2.5, "at 17° from the normal to the bc plane": 11, "at 15° from b": 16}, "electron_density_of_states_mass_mₑ": 7.4, "effective_density_of_conduction_states_at_300_K_per_cm3": 5.1e+20, "conduction_bottom_at": "near k = (−0.16, 0.31, 0.38)", "distance_to_the_next_conduction_band_eV": 0.13, "hole_mass_mₑ": 5.3, "hole_masses_by_direction_mₑ": {"at 15° from [1−10]": 2.9, "at 5° from c": 5.4, "at 14° from [110]": 27}, "hole_density_of_states_mass_mₑ": 7.5, "effective_density_of_valence_states_at_300_K_per_cm3": 5.2e+20, "valence_top_at": "near k = (−0.22, 0.28, 0.58)", "distance_to_the_next_valence_band_eV": 0.07}, "structure": {"cell": {"a": 6.764, "b": 7.097, "c": 9.027, "alpha": 67.75, "beta": 87.94, "gamma": 62.58}, "sites": [["C", "2i", 0.2337, 0.136, 0.4683], ["C", "2i", 0.2351, 0.138, 0.3133], ["C", "2i", 0.2505, 0.3077, 0.1767], ["C", "2i", 0.2553, 0.3192, 0.4871], ["C", "2i", 0.2541, 0.4964, 0.1999], ["C", "2i", 0.2607, 0.4941, 0.3531], ["H", "2i", 0.2092, 0.8399, 0.5729], ["H", "2i", 0.2293, 0.9555, 0.7065], ["H", "2i", 0.2219, 0.0011, 0.2958], ["H", "2i", 0.2665, 0.1489, 0.0265], ["H", "2i", 0.2694, 0.4112, 0.9352], ["H", "2i", 0.2702, 0.6332, 0.3684], ["O", "2i", 0.2425, 0.8506, 0.1002], ["O", "2i", 0.2518, 0.6972, 0.9313], ["O", "2i", 0.265, 0.1762, 0.7622], ["O", "2i", 0.2911, 0.4906, 0.6488], ["N", "2i", 0.2113, 0.9709, 0.5912], ["N", "2i", 0.2498, 0.6914, 0.0706], ["N", "2i", 0.2606, 0.2892, 0.035], ["N", "2i", 0.2711, 0.3294, 0.6399]], "relaxed_in": "r²SCAN+rVV10", "starting_structure": "a measured one from the Crystallography Open Database"}, "ground_state": {"method": "r²SCAN+rVV10", "program": "dft", "energy_above_hull_meV_per_atom": 444, "magnetic_order": "none"}, "notes_on_the_results": {"notes": ["The remaining notes are on the crystal's structure and ground state.", "Its volume ends 7% smaller than in the measured structure from which it began. The calculation leaves out thermal and zero-point expansion.", "In our tests on crystals of molecules, so narrow a gap in r²SCAN+rVV10 was typically 25 to 40% narrower than HSE06's, which may itself be too narrow."], "on_the_method": {"known_error": "We have no test on crystals of molecules or on bands as narrow as its electrons' and holes', whose masses depend strongly on the functional, and whose real carriers often hop as small polarons."}}, "run_times": {"this_property": ["r²SCAN+rVV10 single point with band energies, 6 runs (40 atoms, 32 k-points): from 7 s (bands at 2 k-points) to 38 s (bands at 320 k-points) on 16 vCPUs (AMD EPYC), summing to 1.9 min.", "BoltzTraP2, band interpolation and Boltzmann transport (40 atoms, 5 bands, 539 irreducible k-points): 5 s on 4 vCPUs (AMD EPYC).", "Together these used 31 vCPU-minutes."]}}